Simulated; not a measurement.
{"material": "amorphous SiO₂/largely crystalline HfO₂ with an oxide layer of 50% Bi and 50% Sc, at 3.6×10¹⁴ cations/cm²", "family": "thinner and thicker dipole layers between amorphous silica and largely crystalline hafnia", "design": {"dopant": "Sc", "codopant": "Bi", "share": 50, "cations": 4}, "added_cations_1e14_per_cm2": {"Bi": 1.81, "Sc": 1.81}, "method": "Learned potentials made this structure. NEP89 quenched the two films, and PET-MAD relaxed them, and then, with every mass set to 25 u, melted the middle of the stack at 5000 K, held it at 3200 K for 4.5 ps, cooled it to 1400 K in 9 ps and then to 100 K, and relaxed it. r²SCAN at 500 eV (PAW, Γ point, dipole correction) then relaxed it for up to 12 steps, towards 0.12 eV/Å. Atoms tagged 0 stayed where the potentials put them, and those tagged 2 moved as one body. The undoped stacks' and crystalline oxides' values were calculated beforehand in the DFT code, with the same PAW files. A threshold shift is the vacuum step of a blank, which is the same stack with a layer of HfO₂, less this stack's. The blank's layer has as many cations as this one. What HSE06 adds to the blank is taken from a blank with eight. No cell was tested for whether bonds still join the silica to the hafnia.", "check_against_measurements": "At this dose the method failed its check. With La, Al and Y, mean shifts from the blank were 0.165 V off, where predicting no shift gives 0.166, though the three came out in the measured order. From the stack with no layer, which wasn't the check's zero, they were 0.05 V off. The measured values were interpolated or scaled from other doses, and the other elements and quantities are unchecked at this one. No measured shift was compared for Bi. Measured with Sc alone, in other stacks: −0.05 V for a whole film of its oxide, with fixed charge taken out (Adachi et al., ECS Transactions 11(4), 157, 2007).", "limits": "There is no silicon channel, gate metal or fixed charge, and the layer was put at the interface by hand. The potentials have no explicit long-range electrostatics. PET-MAD's energies favour large dipoles more than r²SCAN's do, so it probably exaggerates differences between layers. The slab's free faces can set its gap. The melt's height is fixed by an assumed volume for each oxide, which the added thickness mostly repeats.", "note": "This is one small glass. Its step scatters from glass to glass by 0.6 to 1.2 V, depending on the layer, so only the mean of many is a prediction. A state's shares are as the DFT code divides it among the atoms, and another division would give other shares.", "zero_of_the_shifts": "The blank only adds HfO₂ to HfO₂, which should shift nothing, yet its vacuum step lies 0.21 ± 0.05 V from that of the stack with no layer, for an unknown cause. So the zero of these shifts is unsure by about that much, and those from the blank were mostly more negative than the measured ones.", "threshold_shift_of_all_cells_V": {"mean": -0.332, "standard_error": 0.062, "cells": 126, "mean_from_the_stack_with_no_layer": -0.119}, "r2SCAN": {"vacuum_step_hafnia_less_silica_eV": -1.406, "slab_gap_eV": 3.717, "highest_filled_state_shares": {"O": 0.93, "Si": 0.01, "Hf": 0.02, "Sc": 0.04, "Bi": 0.0}, "lowest_empty_state_shares": {"O": 0.44, "Si": 0.01, "Hf": 0.24, "Sc": 0.0, "Bi": 0.3}, "threshold_shift_V": 0.051, "largest_force_left_eV_per_angstrom": 0.045, "dopants": {"Bi": {"effective_coordination_number": 3.42, "oxygen_bond_angstrom": 2.131, "share_of_its_oxygens_on_Si": 0.57, "share_of_its_oxygens_on_Hf": 0.57}, "Sc": {"effective_coordination_number": 4.76, "oxygen_bond_angstrom": 2.083, "share_of_its_oxygens_on_Si": 0.0, "share_of_its_oxygens_on_Hf": 1.0}}, "Si_O_Si_bridges": 45, "oxygens_on_one_Si": 7, "O_O_bonds": 0}, "structure_from_the_learned_potentials": {"cell_angstrom": [10.5, 10.5, 28.0], "elements": "O O O O O O Si Si O Si Si O Si Si O O O Si O O O O O Si O Si O O O O O O Si O O Si Si Si O Si O O O O Si O O O Si O O Si Si Si O Si O O O Si O Si O O O Si O O O Si O O O Hf O Hf O O Hf O O O O O Hf Hf O O O O O O Hf O Hf O O O O Hf O O O O O O Hf Hf Hf Hf O O Hf O O O Hf Hf O O O Hf O O O Hf Hf Hf O Hf O O O Hf Hf O O Hf O O O O O Hf O Sc O O O Bi O O Bi Sc", "tags": "0100101101011100000011111000011001011101100101010000111000100011111111112112211222121222121121121111222111121211222221222121222221211211121121111111111111", "positions_angstrom": [[6.141, 8.973, 7.485], [1.259, 3.822, 12.67], [9.391, 1.949, 9.245], [10.166, 5.298, 6.439], [0.861, 7.749, 10.065], [6.963, 2.756, 8.597], [8.334, 3.181, 9.352], [0.292, 8.794, 14.172], [1.742, 6.793, 5.667], [4.406, 8.725, 10.679], [8.683, 5.002, 7.045], [8.886, 0.28, 11.268], [7.531, 3.036, 12.45], [5.26, 2.528, 13.974], [5.403, 3.307, 6.639], [3.148, 7.397, 7.843], [1.824, 9.548, 8.168], [3.17, 6.574, 6.439], [3.683, 3.306, 8.617], [4.172, 9.455, 9.234], [5.147, 9.643, 11.754], [8.264, 1.812, 13.24], [9.741, 5.389, 11.451], [3.192, 3.768, 10.148], [5.142, 7.319, 10.33], [0.199, 6.823, 6.189], [8.494, 9.266, 6.761], [4.538, 7.1, 5.71], [6.724, 8.22, 5.189], [3.046, 2.554, 11.242], [5.315, 5.332, 17.025], [7.877, 6.436, 6.823], [0.592, 8.653, 8.755], [1.675, 4.481, 10.187], [10.077, 9.801, 9.238], [9.039, 0.411, 9.684], [1.514, 7.835, 11.546], [7.879, 8.152, 14.003], [7.638, 0.006, 8.999], [8.151, 5.672, 11.969], [6.772, 8.428, 15.208], [3.407, 5.007, 6.69], [8.854, 4.558, 8.618], [1.566, 6.301, 12.117], [5.357, 8.448, 6.128], [7.96, 4.478, 13.06], [4.016, 9.436, 6.47], [3.055, 5.505, 15.711], [8.147, 7.855, 5.979], [7.968, 3.675, 6.359], [6.979, 1.038, 6.652], [7.304, 10.127, 7.472], [2.51, 2.692, 12.79], [5.485, 5.773, 10.116], [7.562, 9.624, 13.238], [4.506, 4.257, 7.606], [0.11, 7.644, 7.591], [5.345, 5.358, 8.519], [7.848, 7.035, 12.806], [3.329, 9.028, 7.918], [9.567, 7.525, 5.211], [6.842, 2.643, 6.987], [8.039, 3.151, 10.926], [9.956, 10.436, 13.724], [2.976, 8.42, 11.38], [8.663, 0.294, 12.838], [4.319, 4.803, 10.745], [1.459, 7.663, 14.652], [7.002, 5.594, 10.775], [0.85, 4.967, 11.525], [0.625, 8.72, 12.546], [1.89, 1.374, 13.486], [10.313, 3.601, 22.809], [5.238, 9.47, 13.741], [8.63, 8.034, 17.193], [10.311, 10.291, 21.283], [5.062, 9.173, 20.996], [6.82, 5.302, 19.19], [5.257, 6.525, 18.682], [5.061, 6.451, 20.797], [5.062, 3.922, 20.987], [6.81, 3.602, 22.806], [3.303, 2.779, 18.966], [8.561, 9.176, 20.99], [5.049, 1.425, 18.643], [6.812, 5.04, 21.277], [10.314, 6.407, 22.748], [10.309, 1.158, 22.76], [6.24, 3.319, 15.022], [1.561, 9.172, 20.992], [10.24, 5.241, 19.191], [0.615, 5.889, 16.979], [1.561, 7.699, 22.38], [3.324, 0.144, 19.103], [3.443, 4.144, 17.307], [8.562, 3.926, 20.994], [5.2, 0.942, 14.21], [5.002, 7.45, 13.635], [10.305, 2.546, 18.904], [6.84, 9.233, 17.407], [5.069, 1.2, 20.799], [8.562, 6.454, 20.794], [3.309, 8.847, 22.811], [6.863, 0.03, 19.137], [3.266, 5.609, 18.861], [6.826, 7.828, 18.886], [6.796, 3.759, 16.89], [1.562, 2.452, 22.385], [8.496, 6.602, 18.65], [5.061, 7.7, 22.383], [9.39, 8.002, 14.523], [6.831, 2.542, 18.589], [10.314, 5.038, 21.277], [3.312, 6.405, 22.752], [1.566, 6.449, 20.794], [10.31, 8.849, 22.807], [3.312, 10.286, 21.282], [10.266, 9.198, 17.545], [6.811, 6.408, 22.751], [6.812, 8.85, 22.809], [8.563, 1.206, 20.799], [1.686, 1.626, 18.713], [1.564, 3.919, 20.99], [3.835, 9.126, 15.184], [3.313, 3.599, 22.808], [3.313, 5.037, 21.278], [8.561, 7.704, 22.379], [5.063, 2.454, 22.381], [3.314, 1.157, 22.752], [8.55, 1.39, 18.602], [1.558, 1.199, 20.802], [4.799, 7.989, 17.359], [8.387, 5.189, 17.147], [6.812, 10.292, 21.284], [10.118, 4.044, 17.551], [10.381, 0.035, 19.055], [1.813, 8.392, 17.747], [8.562, 2.453, 22.386], [1.938, 0.726, 16.943], [10.21, 7.786, 19.065], [6.816, 1.159, 22.76], [1.526, 3.369, 17.066], [8.557, 10.489, 17.15], [1.357, 6.72, 18.675], [5.259, 0.075, 17.166], [3.376, 9.648, 17.066], [5.952, 2.802, 12.503], [0.573, 9.669, 15.603], [4.853, 2.795, 17.07], [1.132, 5.695, 14.897], [3.732, 3.171, 13.784], [8.707, 2.71, 16.892], [0.615, 1.28, 15.169], [4.392, 7.126, 15.376]]}, "structure_after_r2SCAN": {"cell_angstrom": [10.5, 10.5, 28.0], "elements": "O O O O O O Si Si O Si Si O Si Si O O O Si O O O O O Si O Si O O O O O O Si O O Si Si Si O Si O O O O Si O O O Si O O Si Si Si O Si O O O Si O Si O O O Si O O O Si O O O Hf O Hf O O Hf O O O O O Hf Hf O O O O O O Hf O Hf O O O O Hf O O O O O O Hf Hf Hf Hf O O Hf O O O Hf Hf O O O Hf O O O Hf Hf Hf O Hf O O O Hf Hf O O Hf O O O O O Hf O Sc O O O Bi O O Bi Sc", "tags": "0100101101011100000011111000011001011101100101010000111000100011111111112112211222121222121121121111222111121211222221222121222221211211121121111111111111", "positions_angstrom": [[6.141, 8.973, 7.485], [1.228, 3.857, 12.615], [9.391, 1.949, 9.245], [10.166, 5.298, 6.439], [0.9, 7.732, 10.035], [6.963, 2.756, 8.597], [8.338, 3.181, 9.345], [0.261, 8.914, 14.08], [1.742, 6.793, 5.667], [4.413, 8.736, 10.67], [8.683, 5.002, 7.045], [8.863, 0.329, 11.239], [7.528, 3.098, 12.425], [5.239, 2.616, 13.88], [5.403, 3.307, 6.639], [3.148, 7.397, 7.843], [1.824, 9.548, 8.168], [3.17, 6.574, 6.439], [3.683, 3.306, 8.617], [4.172, 9.455, 9.234], [5.164, 9.713, 11.681], [8.233, 1.865, 13.227], [9.737, 5.445, 11.401], [3.179, 3.793, 10.124], [5.149, 7.336, 10.323], [0.199, 6.823, 6.189], [8.494, 9.266, 6.761], [4.538, 7.1, 5.71], [6.724, 8.22, 5.189], [3.018, 2.573, 11.198], [5.22, 5.498, 16.818], [7.877, 6.436, 6.823], [0.592, 8.653, 8.755], [1.669, 4.525, 10.14], [10.077, 9.801, 9.238], [9.041, 0.416, 9.666], [1.524, 7.866, 11.521], [7.857, 8.215, 13.935], [7.638, 0.006, 8.999], [8.149, 5.717, 11.926], [6.74, 8.512, 15.129], [3.407, 5.007, 6.69], [8.854, 4.558, 8.618], [1.559, 6.328, 12.096], [5.357, 8.448, 6.128], [7.982, 4.533, 13.034], [4.016, 9.436, 6.47], [2.967, 5.595, 15.506], [8.147, 7.855, 5.979], [7.968, 3.675, 6.359], [6.979, 1.038, 6.652], [7.304, 10.127, 7.472], [2.49, 2.743, 12.736], [5.47, 5.786, 10.112], [7.546, 9.684, 13.176], [4.506, 4.257, 7.606], [0.11, 7.644, 7.591], [5.345, 5.358, 8.519], [7.857, 7.092, 12.747], [3.329, 9.028, 7.918], [9.567, 7.525, 5.211], [6.842, 2.643, 6.987], [8.074, 3.195, 10.916], [9.954, 10.502, 13.629], [2.995, 8.44, 11.402], [8.635, 0.36, 12.796], [4.287, 4.837, 10.736], [1.438, 7.795, 14.559], [6.988, 5.605, 10.755], [0.837, 5.006, 11.469], [0.588, 8.774, 12.452], [1.889, 1.424, 13.439], [10.229, 3.745, 22.627], [5.224, 9.551, 13.657], [8.554, 8.165, 17.049], [10.227, 10.436, 21.102], [4.978, 9.317, 20.814], [6.73, 5.418, 18.989], [5.167, 6.658, 18.506], [4.977, 6.595, 20.615], [4.978, 4.066, 20.805], [6.726, 3.746, 22.624], [3.208, 2.93, 18.788], [8.477, 9.321, 20.809], [4.965, 1.558, 18.462], [6.727, 5.184, 21.095], [10.23, 6.552, 22.567], [10.225, 1.302, 22.578], [6.212, 3.426, 14.91], [1.477, 9.316, 20.81], [10.159, 5.379, 19.013], [0.557, 6.03, 16.823], [1.477, 7.843, 22.199], [3.24, 0.285, 18.931], [3.359, 4.277, 17.12], [8.478, 4.071, 20.813], [5.19, 1.031, 14.101], [5.027, 7.52, 13.525], [10.24, 2.697, 18.736], [6.763, 9.368, 17.261], [4.985, 1.345, 20.618], [8.478, 6.598, 20.612], [3.224, 8.992, 22.629], [6.784, 0.171, 18.965], [3.183, 5.738, 18.684], [6.737, 7.951, 18.715], [6.734, 3.913, 16.772], [1.478, 2.597, 22.203], [8.42, 6.737, 18.478], [4.977, 7.845, 22.202], [9.372, 8.096, 14.454], [6.755, 2.672, 18.434], [10.23, 5.182, 21.096], [3.228, 6.549, 22.571], [1.482, 6.593, 20.613], [10.226, 8.993, 22.626], [3.227, 10.43, 21.101], [10.182, 9.319, 17.404], [6.727, 6.552, 22.57], [6.728, 8.994, 22.627], [8.479, 1.35, 20.618], [1.615, 1.764, 18.547], [1.479, 4.064, 20.809], [3.785, 9.198, 15.023], [3.229, 3.743, 22.626], [3.228, 5.182, 21.096], [8.477, 7.848, 22.197], [4.979, 2.598, 22.2], [3.23, 1.301, 22.57], [8.478, 1.531, 18.426], [1.474, 1.343, 20.62], [4.684, 8.121, 17.222], [8.324, 5.337, 16.966], [6.728, 10.436, 21.102], [10.05, 4.181, 17.379], [10.312, 0.188, 18.872], [1.746, 8.537, 17.621], [8.478, 2.598, 22.204], [1.941, 0.91, 16.755], [10.134, 7.918, 18.908], [6.732, 1.303, 22.578], [1.439, 3.508, 16.847], [8.479, 10.619, 16.988], [1.288, 6.86, 18.512], [5.178, 0.201, 17.0], [3.295, 9.759, 16.879], [5.943, 2.895, 12.415], [0.543, 9.795, 15.518], [4.784, 2.947, 16.918], [1.038, 5.835, 14.742], [3.711, 3.254, 13.707], [8.63, 2.848, 16.743], [0.579, 1.42, 15.077], [4.355, 7.182, 15.245]]}, "run_times": ["melt and quench of 2 cells with the learned potential PET-MAD, 64 runs (154 atoms): 2,175 to 4,203 s each on 4 vCPUs (AMD EPYC, Intel Xeon).", "r²SCAN relaxation, 128 runs (154 atoms): 75 to 1,168 s each on 16 vCPUs (AMD EPYC, Intel Xeon).", "HSE06 single point, 4 runs (154 atoms): 345 to 671 s each on 16 vCPUs (AMD EPYC, Intel Xeon)."]}